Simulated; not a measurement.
{"formula": "Pb3O(OH)2I2", "space_group": "C2/m", "property": "band gap", "method": {"name": "HSE06, without phonons or spin–orbit coupling, but for the values that name the coupling", "program": "dft", "known_error": "In our tests on ten halides of Tl or Pb, HSE06 without spin–orbit coupling missed the measured gap by 0.3 eV on average, either way."}, "notes": ["HSE06's band edges were sought on its k-mesh, at points where the ground state's bands lie at or near their edges, and where its own levels pointed to a narrower gap. So a place that symmetry doesn't fix is usually taken from those bands, and is only rough.", "The change that spin–orbit coupling makes to the gap is from HSE06 made self-consistent with it.", "In our tests on five halides of Tl or Pb, HSE06's gap with the coupling was 0.4 to 1.0 eV narrower than the measured one.", "Coordinates of k are in the reciprocal axes of the conventional cell."], "structure": {"cell": {"a": 13.623, "b": 6.027, "c": 12.373, "beta": 106.72}, "sites": [["Pb", "4i", 0.0613, 0, 0.889], ["Pb", "4i", 0.2027, 0, 0.351], ["Pb", "4i", 0.3818, 0, 0.8866], ["O", "4g", 0, 0.2485, 0], ["O", "8j", 0.0717, 0.238, 0.2486], ["H", "8j", 0.0362, 0.3018, 0.2984], ["I", "4i", 0.1549, 0, 0.5942], ["I", "4i", 0.2879, 0, 0.1331]], "relaxed_in": "r²SCAN", "starting_structure": "a calculated one from the Open Quantum Materials Database"}, "values": {"band_gap_eV": 3.17, "gap_type": "indirect", "valence_top_at": "near k = (0.08, 0.57, 0.03)", "conduction_bottom_at": "zone-boundary point k = (0, 0, 0.5)", "least_direct_gap_eV": 3.42, "least_direct_gap_at": "zone-boundary point k = (0, 0, 0.5)", "band_gap_with_spin_orbit_eV": 2.86, "least_direct_gap_with_spin_orbit_eV": 3.06}, "ground_state": {"method": "r²SCAN", "program": "dft", "energy_above_hull_meV_per_atom": 15, "band_gap_eV": 2.7, "band_gap_with_spin_orbit_eV": 2.43, "magnetic_order": "none"}, "run_times": {"this_property": ["HSE06 single point with band energies (20 atoms, 24 k-points, bands at 5 k-points): 33 s on 32 vCPUs (AMD EPYC).", "HSE06 single point with band energies (20 atoms, 15 k-points, bands at 3 k-points): 44 s on 16 vCPUs (Intel Xeon).", "HSE06+SOC single point with band energies (20 atoms, 15 k-points, bands at 3 k-points): 2.4 min on 32 vCPUs (AMD EPYC).", "Together these used 1.8 vCPU-hours."]}}